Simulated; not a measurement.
{"formula": "MnCoGa2", "space_group": "I4/mmm", "property": "optical response and colour of a metal", "method": {"name": "r²SCAN", "program": "dft", "known_error": "In our tests on 21 metals, its reflectance near 633 nm missed the measured one by 4 percentage points in the median, but by 19 to 28 in copper, TiN and AuAl₂, and in an earlier test by 38 in VN."}, "notes": ["The spectrum is that of independent particles, without local fields or spin–orbit coupling. The free electrons' damping isn't calculated, but taken as 0.1 eV. The transitions between bands are smeared by 0.1 eV, and their lifetimes, which would smooth peaks and dips, are left out.", "A reflectance is a flat surface's at normal incidence, and the colour is that of its mirror reflection in daylight. They and ε are means over polarisations. The film is free-standing and has that mean ε, and the sunlight is AM1.5G. The sphere is far smaller than the wavelength, and a value for a range is a mean over photon energy.", "These are the figures of the magnetic order that is given, and can change much with that order. The plasma energy and colour can be far off if the moments are false.", "The lowest plasmon is taken as the first energy at which ε₁ rises through zero with an ε₂ under 2, or under 5 if that zero is sharp. The strongest peak of energy loss can lie far higher. Over 8 eV ε₁ often grazes zero, so the plasmon can be many eV wide, and another zero could have counted. Its energy hasn't been tested against measurement.", "The remaining notes are on the crystal's structure and ground state.", "r²SCAN puts the magnetic metals Cr, Fe and Co too low in energy beside many of their compounds, so one that has been made can seem unstable, most of all where that element is among its competing phases.", "r²SCAN can give a metal moments that are too large, or that the real one lacks, and can choose the wrong order."], "values": {"unscreened_plasma_energy_of_free_electrons_eV": 3.13, "least_unscreened_plasma_energy_over_polarisations_eV": 2.18, "polarisation_of_plasmon_and_onset": "across c", "lowest_plasmon_eV": 16.0, "interband_onset_eV": null, "reflectance_percent": {"450 nm": 52, "550 nm": 55, "633 nm": 54, "650 nm": 55}, "permittivity_at_633_nm": {"ε1": 4.0, "ε2": 24}, "interband_ε2": {"0.5 eV": 15, "0.75 eV": 20, "1 eV": 37, "1.25 eV": 40, "1.5 eV": 41, "2 eV": 24, "3 eV": 16, "5 eV": 10}, "colour_CIELAB": {"L*": 79, "a*": -2, "b*": 3, "C*": 3}, "sunlight_absorbed_by_an_opaque_piece_percent": 43, "daylight_through_a_10_nm_film_percent": 18, "width_of_hyperbolic_range_eV": 0.02, "absorption_of_a_small_sphere_in_water_um2_per_um3": {"400 to 700 nm": 12, "700 to 1350 nm": 3.2}, "mean_interband_ε2_from_800_to_2500_nm": 32}, "structure": {"cell": {"a": 3.804, "c": 7.228}, "sites": [["Mn", "2a", 0, 0, 0], ["Co", "2b", 0, 0, 0.5], ["Ga", "4d", 0, 0.5, 0.25]], "relaxed_in": "r²SCAN", "starting_structure": "a calculated one from the Alexandria database"}, "ground_state": {"method": "r²SCAN", "program": "dft", "energy_above_hull_meV_per_atom": 50, "magnetic_order": "antiferromagnetic"}, "notes_on_the_results": {"notes": ["The free electrons' plasma energy is 3.13 eV (3.5 across c and 2.2 along c). The plasmon is given for light polarised across c, where the crystal conducts best. That polarisation's ε₁ first rises through zero at 0.54 eV, but with an ε₂ of 22 that is too damped to count as a plasmon. The lowest zero that is sharp, or has little loss, is the plasmon at 16.00 eV.", "Up to 8 eV, the mean ε₂ of the transitions between bands has a local peak of 42 at 1.4 eV. For light polarised across c, the ε₂ of the transitions between bands is already over 1 at 0.3 eV, the lowest energy that is looked at, so no onset is given. A clear window, in which it stays under 1 just above the plasmon, is looked for only where the plasmon lies under 5 eV.", "The absorption of a small sphere of it in water has no strong, clear peak between 0.5 and 5 eV, but rises to 50 μm² per μm³ by 5 eV. The sphere's plasmon needs ε₁ near −3.5 and a small ε₂.", "From 3.79 eV to 4.87 eV, ε₁ is negative for one polarisation and positive for another, and that is the widest of several such stretches. But to count as hyperbolic it has to be larger in size than ε₂ in both, and no such range is 0.05 eV wide. Within that stretch it comes nearest at 4.30 eV, where ε is 2.1 + 11i across c and −1.8 + 9.0i along c.", "The remaining notes are on the crystal's structure and ground state.", "The crystal's relaxation began in space group Fmmm with 4 atoms in the primitive cell, and ended within 0.03 Å of the higher symmetry of space group I4/mmm."]}, "run_times": {"this_property": ["r²SCAN single point with independent-particle optics (8 atoms, 810 k-points, 405-point k-mesh for the optics, 113 bands, k·p interpolation between the k-points, spin-polarised): 2.3 min on 4 vCPUs (AMD EPYC)."]}}